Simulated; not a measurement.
{"formula": "Y2Pt3Ga9", "space_group": "C2/c", "property": "plasma frequency and Fermi velocity", "method": {"name": "r²SCAN", "program": "The DFT code and BoltzTraP2 26.3.1", "known_error": "In our tests on 28 metals, its plasma frequencies missed the measured ones by 13% in the median and were mostly too high, most of all in the magnets Fe and FeSn, at 1.7 and 2.6 times the measured."}, "notes": ["BoltzTraP2 interpolated the bands from 7159 irreducible k-points. The sums over the Fermi surface are at 300 K, without spin–orbit coupling. The plasma frequency is Drude's, unscreened. All electrons are taken to have one mean free path λ, which isn't calculated. Correlations that make electrons heavier are left out."], "values": {"plasma_frequency_eV": 2.14, "rms_fermi_velocity_1e5_m_per_s": 2.67, "resistivity_times_mean_free_path_1e-16_ohm_m2": 30.9, "lowest_plasma_frequency_eV": 2.01, "highest_plasma_frequency_eV": 2.3, "resistivity_times_mean_free_path_along_best_axis_1e-16_ohm_m2": 28.1, "resistivity_times_mean_free_path_along_worst_axis_1e-16_ohm_m2": 33.8}, "structure": {"cell": {"a": 13.184, "b": 7.636, "c": 10.43, "beta": 114.59}, "sites": [["Y", "8f", 0.1675, 0.0844, 0.2511], ["Pt", "4c", 0.25, 0.25, 0], ["Pt", "8f", 0.0858, 0.247, 0.502], ["Ga", "4e", 0, 0.3769, 0.25], ["Ga", "8f", 0.0571, 0.0824, 0.9215], ["Ga", "8f", 0.1013, 0.3154, 0.7498], ["Ga", "8f", 0.1082, 0.4154, 0.0744], ["Ga", "8f", 0.2233, 0.4174, 0.4201]], "relaxed_in": "r²SCAN", "starting_structure": "a calculated one from the Alexandria database"}, "ground_state": {"method": "r²SCAN", "program": "dft", "energy_above_hull_meV_per_atom": 36, "magnetic_order": "none"}, "notes_on_the_results": {"notes": ["The plasma frequency is 2.30 eV at 15° from the normal to the ab plane, 2.11 at 15° from a and 2.01 along b, with a root mean square of 2.14. On their own k-mesh, these sums have 0.42 states per eV and atom at the Fermi level.", "The resistivity times λ is 28.1 × 10⁻¹⁶ Ω m² at 3° from the normal to the ab plane, 31.2 at 3° from a and 33.8 along b, with a harmonic mean of 30.9."]}, "run_times": {"this_property": ["r²SCAN single point with band energies, 22 runs (28 atoms, 96 k-points): from 43 s (bands at 46 k-points) to 5.6 min (bands at 795 k-points) on 16 vCPUs, summing to 73 min.", "BoltzTraP2, band interpolation and Boltzmann transport, 5 runs (28 atoms): from 3 s (8 bands, 46 irreducible k-points) to 30 s (9 bands, 2,414 irreducible k-points) on 4 vCPUs (AMD EPYC), summing to 48 s.", "BoltzTraP2, band interpolation and Boltzmann transport (28 atoms, 9 bands, 7,159 irreducible k-points): 2.2 min on 32 vCPUs (Intel Xeon).", "Together these used 21 vCPU-hours."]}}